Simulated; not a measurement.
{"formula": "Ba2Mg3Ga2", "space_group": "C2/m", "property": "optical response and colour of a metal", "method": {"name": "r²SCAN", "program": "dft", "known_error": "In our tests on 21 metals, its reflectance near 633 nm missed the measured one by 4 percentage points in the median, but by 19 to 28 in copper, TiN and AuAl₂, and in an earlier test by 38 in VN."}, "notes": ["The spectrum is that of independent particles, without local fields or spin–orbit coupling. The free electrons' damping isn't calculated, but taken as 0.1 eV. The transitions between bands are smeared by 0.1 eV, and their lifetimes, which would smooth peaks and dips, are left out.", "A reflectance is a flat surface's at normal incidence, and the colour is that of its mirror reflection in daylight. They and ε are means over polarisations. The film is free-standing and has that mean ε, and the sunlight is AM1.5G. The sphere is far smaller than the wavelength, and a value for a range is a mean over photon energy. The dip is the lowest clear local minimum from 390 to 750 nm, and its place is only rough.", "The lowest plasmon is taken as the first energy at which ε₁ rises through zero with an ε₂ under 2, or under 5 if that zero is sharp. The strongest peak of energy loss can lie far higher. Over 8 eV ε₁ often grazes zero, so the plasmon can be many eV wide, and another zero could have counted. Its energy hasn't been tested against measurement."], "values": {"unscreened_plasma_energy_of_free_electrons_eV": 3.32, "least_unscreened_plasma_energy_over_polarisations_eV": 2.27, "polarisation_of_plasmon_and_onset": "in the direction in which the crystal conducts best", "lowest_plasmon_eV": 9.85, "interband_onset_eV": null, "reflectance_percent": {"450 nm": 52, "550 nm": 54, "633 nm": 50, "650 nm": 49}, "permittivity_at_633_nm": {"ε1": 4.4, "ε2": 19}, "dip_in_reflectance": {"wavelength_nm": 660, "reflectance_percent": 49}, "interband_ε2": {"0.5 eV": 28, "0.75 eV": 29, "1 eV": 24, "1.25 eV": 19, "1.5 eV": 17, "2 eV": 20, "3 eV": 13, "5 eV": 3.0}, "colour_CIELAB": {"L*": 78, "a*": -3, "b*": 1, "C*": 3}, "sunlight_absorbed_by_an_opaque_piece_percent": 45, "daylight_through_a_10_nm_film_percent": 24, "width_of_hyperbolic_range_eV": 0.0, "absorption_of_a_small_sphere_in_water_um2_per_um3": {"400 to 700 nm": 17, "700 to 1350 nm": 6.6}, "mean_interband_ε2_from_800_to_2500_nm": 23}, "structure": {"cell": {"a": 11.806, "b": 4.769, "c": 7.672, "beta": 102}, "sites": [["Ba", "4i", 0.3883, 0, 0.6294], ["Mg", "2a", 0, 0, 0], ["Mg", "4i", 0.3053, 0, 0.1007], ["Ga", "4i", 0.1208, 0, 0.7373]], "relaxed_in": "r²SCAN", "starting_structure": "a calculated one from the Alexandria database"}, "ground_state": {"method": "r²SCAN", "program": "dft", "energy_above_hull_meV_per_atom": 45, "magnetic_order": "none"}, "notes_on_the_results": {"notes": ["The free electrons' plasma energy is 3.32 eV (3.7 along b, 3.7 at 45° from c and 2.3 at 33° from a). The plasmon is given for light polarised in the direction in which the crystal conducts best. That polarisation's ε₁ first rises through zero at 0.68 eV, but with an ε₂ of 29 that is too damped to count as a plasmon. The lowest zero that is sharp, or has little loss, is the plasmon at 9.85 eV.", "Up to 8 eV, the mean ε₂ of the transitions between bands has a local peak of 20 at 2.1 eV. For light polarised in the direction in which the crystal conducts best, the ε₂ of the transitions between bands is already over 1 at 0.3 eV, the lowest energy that is looked at, so no onset is given. A clear window, in which it stays under 1 just above the plasmon, is looked for only where the plasmon lies under 5 eV.", "At 633 nm, by axis, ε is −0.69 + 15i along b, 1.8 + 13i at 35° from c and 12 + 29i at 23° from a. Depending on the polarisation, the reflectance runs from 45 to 56%, a contrast of 11 points.", "The absorption of a small sphere of it in water has no strong, clear peak between 0.5 and 5 eV, but rises to 178 μm² per μm³ by 5 eV. The sphere's plasmon needs ε₁ near −3.5 and a small ε₂.", "From 0.35 eV to 2.31 eV, ε₁ is negative for one polarisation and positive for another. But to count as hyperbolic it has to be larger in size than ε₂ in both, and no such range is 0.05 eV wide. Within that stretch it comes nearest at 1.04 eV, where ε is −12 + 22i at 45° from c and 8.6 + 16i at 33° from a."]}, "run_times": {"this_property": ["r²SCAN single point with independent-particle optics (7 atoms, 300 k-points, 107 bands, k·p interpolation between the k-points): 84 s on 4 vCPUs (AMD EPYC)."]}}